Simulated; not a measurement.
{"formula": "Sr4HfO6", "space_group": "R-3c", "property": "Raman spectrum", "method": {"name": "harmonic modes at Γ, from force constants, Born charges and Raman tensors by perturbation theory in r²SCAN, with Placzek's formula for a powder's areas at 532 nm and 300 K, off resonance", "program": "The DFT code, with our own scripts for the modes, their symmetries and their areas", "known_error": "In our tests on 40 insulators, half of 110 measured Raman lines were met within 1.4%, and nine in ten within 7%; the line of largest area was the one that is measured strongest in 8 of 10 crystals (whose spectra we took from memory), and no efficiency was set against a measured one."}, "notes": ["Strongest means of largest area. Widths aren't calculated, and a narrow line may stand taller.", "Only a few kinds of bond are examined in naming a mode's motion, so it may also stretch others.", "The values leave out spin–orbit coupling.", "The remaining notes are on the crystal's structure and ground state.", "The gap in r²SCAN is typically 20 to 30% too narrow, by our tests."], "caution": "Some of these results are doubtful; see the notes after them.", "values": {"lines_allowed_by_symmetry": 14, "strongest_line_cm-1": 627, "strongest_line_percent_of_area": 23, "strongest_line_efficiency_1e-9_per_cm_per_sr": 18, "total_efficiency_1e-9_per_cm_per_sr": 77, "lines": [{"frequency_cm-1": 70, "symmetry": "Eg", "area_percent_of_strongest": 9, "kinetic_energy_and_motion": "Sr 85%, O 15%"}, {"frequency_cm-1": 108, "symmetry": "A1g", "area_percent_of_strongest": 31, "kinetic_energy_and_motion": "Sr 99%"}, {"frequency_cm-1": 114, "symmetry": "Eg", "area_percent_of_strongest": "<1", "kinetic_energy_and_motion": "Sr 99%"}, {"frequency_cm-1": 143, "symmetry": "Eg", "area_percent_of_strongest": 96, "kinetic_energy_and_motion": "Sr 94%"}, {"frequency_cm-1": 176, "symmetry": "Eg", "area_percent_of_strongest": 2, "kinetic_energy_and_motion": "Sr 93%"}, {"frequency_cm-1": 208, "symmetry": "A1g", "area_percent_of_strongest": 30, "kinetic_energy_and_motion": "O 99%; turns HfO₆ groups"}, {"frequency_cm-1": 247, "symmetry": "Eg", "area_percent_of_strongest": 18, "kinetic_energy_and_motion": "O 93%; turns HfO₆ groups"}, {"frequency_cm-1": 253, "symmetry": "Eg", "area_percent_of_strongest": 3, "kinetic_energy_and_motion": "O 81%, Sr 19%; turns HfO₆ groups"}, {"frequency_cm-1": 356, "symmetry": "Eg", "area_percent_of_strongest": 8, "kinetic_energy_and_motion": "O 99%; bends HfO₆ groups"}, {"frequency_cm-1": 386, "symmetry": "Eg", "area_percent_of_strongest": 54, "kinetic_energy_and_motion": "O 99%; bends HfO₆ groups"}, {"frequency_cm-1": 441, "symmetry": "A1g", "area_percent_of_strongest": 42, "kinetic_energy_and_motion": "O 100%; bends HfO₆ groups"}, {"frequency_cm-1": 475, "symmetry": "Eg", "area_percent_of_strongest": 1, "kinetic_energy_and_motion": "O 100%; stretches Hf–O antisymmetrically"}, {"frequency_cm-1": 512, "symmetry": "Eg", "area_percent_of_strongest": 44, "kinetic_energy_and_motion": "O 99%; stretches Hf–O antisymmetrically"}, {"frequency_cm-1": 627, "symmetry": "A1g", "area_percent_of_strongest": 100, "kinetic_energy_and_motion": "O 100%; stretches Hf–O symmetrically"}], "optical_modes_by_where_symmetry_allows_them": {"Raman": "4A1g + 10Eg", "infrared": "6A2u + 11Eu", "neither Raman nor infrared": "5A1u + 6A2g"}, "mean_electronic_permittivity": 3.69}, "structure": {"cell": {"a": 9.924, "c": 12.12}, "sites": [["Sr", "6a", 0, 0, 0.25], ["Sr", "18e", 0.3572, 0, 0.25], ["Hf", "6b", 0, 0, 0], ["O", "36f", 0.0271, 0.1838, 0.3984]], "relaxed_in": "r²SCAN", "starting_structure": "a calculated one from the Alexandria database"}, "ground_state": {"method": "r²SCAN", "program": "dft", "energy_above_hull_meV_per_atom": 66, "magnetic_order": "none"}, "notes_on_the_results": {"notes": ["The line at 143 cm⁻¹ is 96% as strong as the strongest, so a small error could make them change places.", "In the vibration at 627 cm⁻¹, with the largest move of an atom taken as 0.1 Å, the first-order changes of length include +0.10 Å for Hf–O (2.10 Å long) and −0.10 to +0.02 Å for Sr–O (2.48 to 2.90 Å long, and changing most at 2.60).", "For the three strongest lines, the sites with at least 15% of the kinetic energy are: O (100%) in the A1g line at 627 cm⁻¹; Sr2 (94%) in the Eg line at 143 cm⁻¹; O (99%) in the Eg line at 386 cm⁻¹. An element's sites are numbered in the structure's order.", "A separate calculation of its harmonic spectrum, by frozen waves, found no imaginary mode at its own wavevectors."]}, "run_times": {"this_property": ["r²SCAN DFPT Γ-point phonons, permittivity and Born charges with their ground state (22 atoms, 32 k-points, further k-points of its own for the field's response): 33 s on 16 vCPUs (AMD EPYC).", "r²SCAN DFPT Raman tensors and χ⁽²⁾ with their ground state (22 atoms, 3×3×3 k-mesh, further k-points of its own for the field's response): 63 s on 16 vCPUs (AMD EPYC).", "Together these used 26 vCPU-minutes."]}}